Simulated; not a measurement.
{"film": "Rh", "face": "Rh(111)", "precursor": "Rh(cod)Cp", "co_reactants": ["HCHO"], "abbreviations": {"cod": "1,5-cyclooctadiene, C8H12", "CpH": "cyclopentadiene, C5H6", "Cp": "cyclopentadienyl, C5H5"}, "about": "A calculated cycle of thermal atomic layer deposition (ALD), in growth on one face of the film itself, so it says nothing of nucleation on another material. Its values are calculated, and use a measurement only where they say so. The precursor and the process may never have been tried, and volatility wasn't calculated. * marks an adsorbed species, (g) a gas and (s) a solid. Formulas show which atoms are joined, and no multiple bonds.", "caveat": "In rev-vdW-DF2's tests of this slab with Cl, CO and an adatom, a finer k-mesh than the energies' moved an energy of adsorption by up to 0.01 eV (0.6%), a wider cell (where the site was the same) by 0.04 eV (2.1%), and more held layers by 0.06 eV (3.0%), where the percentages are of those energies' mean size. The clean slab has no moment in rev-vdW-DF2, but r²SCAN+rVV10 has a magnetic state that is 3 meV an atom lower, which isn't used.", "series": ["Thermal ALD on Rh(111) with HCHO, in which the metal's precursor changes", "Thermal ALD on Rh(111) from Rh(cod)Cp, in which the co-reactant changes", "Thermal ALD from Rh(cod)Cp and HCHO, in which the film or its face changes"], "conditions": "Rh(cod)Cp at 10 Pa for 2 s, then HCHO at 100 Pa for 10 s, each followed by 5 s in vacuum.", "method": {"slab": "The slab was cut from the crystal at rev-vdW-DF2's lattice (a = 3.811 Å), and is 6.6 Å thick, with its lowest 50% of atoms held.", "dft": "Plane-wave PAW DFT in our DFT code. Each adsorbed fragment and each step was calculated alone on a slab about 11 to 14 Å wide. Learned potentials proposed poses and paths, and rev-vdW-DF2 gave the structures and the adsorbates' harmonic vibrations. r²SCAN+rVV10, optB88-vdW and RPBE are single points on those. optB88-vdW is close kin to rev-vdW-DF2, so their agreement shows little. RPBE has no dispersion, and can leave a molecule unbound on those structures, which acts as a false barrier to its landing, so its kinetics means little for bulky precursors.", "network": "The steps were listed by rule: the loss of each ligand, the scissions of small fragments, chosen transfers of H and of ligands, and the ways to volatile products. A step outside that list may be faster. A metal complex or silane that any of our cycles doses is taken only in the pose in which it lands, even where a step makes it on the face. Some have a form that is lower by 0.2 to about 2 eV, so such a step can be far too slow. A larger ligand breaks down only by the one or two routes that a rough search with the learned potential PET-MAD found easiest, and takes H in one order. That choice matters: for one Ru precursor, adding other cycles' carbon fragments cut the growth 7 to 600 times, and the precursor's own deposition thousands of times.", "rates": "Harmonic transition-state theory, on the adsorbates' own modes less a saddle's lowest, with those under 50 cm⁻¹ raised to that, and ideal gases with their full entropy. There's no tunnelling, and equivalent paths count once. Diffusion and a molecule's landing in its adsorbed state are assumed to have no barrier. An atom joins or leaves a solid, with no barrier, as a bare adatom. On a flat face a lone one usually lies well above the solid, so the last ligand may leave more easily at a real step or island. A metal atom can also do so with one of the face's O, as at a kink, and in a further run with one halogen. Either can give etching, which may or may not be real. Where DFT's layers of a compound film's own elements, or of Al or Zn, gather into islands, atoms also pass straight between those and the solids, which can speed etching as well as growth, though a step's values are a lone adatom's. Other atoms first have to leave theirs.", "simulation": "Our own mean-field rate equations, with 15 sites a nm² and nothing fitted to measurements, ran from the clean face for up to 100 cycles. Residues can go on building up for thousands, so even a growth that isn't marked as still changing may later fall, or stop. By-products never return, one with a metal, Si or B but no C or H leaves no faster than its vapour pressure in that functional allows (where it isn't also a reactant, and the calculated solids and 100 Pa of O2 can make it up; RPBE's is often many powers of ten above the others', and can give false etching), and the face keeps its structure. In a cycle, residues stay on top and block the face, and a solid that their chemical potentials favour is only noted. The precursor was also run by itself, on the steps that all its cycles on this face share, and once more with its metal's carbides, nitrides, oxides and phosphides free to grow and one atomic layer of the film within reach. Any carbon of its own can also become graphite, with no barrier, in a third such run, and in no other. In those three its own O, and its N except on a nitride, are crowded as its other fragments are. No other solid has a surface of its own, so the model can miss the growth of an oxide that ends a real window. The cycles ended sooner only where they repeated exactly, or were very slow to integrate. Any others are marked as still changing if their deposit varied by over 5% plus 0.005 atoms a nm² in the last 30, unless they swing. A swing's mean can depend on the time steps. Bare foreign adatoms that are under 1e-20 a site name no solid, unless the face also holds islands of them, or bare carbon chains.", "crowding": "A fragment's binding weakens as in DFT's layers of it, or of one with the same two or more atoms other than H, and steeply beyond the densest, which a small cell can make too sharp for a large ligand. Any other, and NH3, is raised by the layer's spreading pressure times its van der Waals footprint, and if it's volatile by at most its binding. Any attraction in DFT's layers is left out, unless single atoms gather into islands. A gas with a calculated vapour pressure counts as volatile above 1e-4 Pa, a sharp switch that can itself start or stop the growth. Only this cycle's own layers lend their curves, so another cycle on this face may crowd the same fragment differently. A molecule that may lie on top of the layer takes almost no room, so one that evaporates slowly can pile up past a layer. A metal complex's saddle is raised as its reactants are, and any other by the mean of its two sides. There are no hydrogen bonds between unlike species, so NH3 and H2O are hindered too much. In 5678 of our rev-vdW-DF2 calculations of a fragment or a saddle in a layer of another, made after this rule was chosen, the mean rise was 0.52 eV, and 0.80 eV by this rule, whose mean error was 0.50 eV (77% of the rises' mean size). 40% of those layers were of O, CO, Cl or F, and 75% on pure metals. A full layer can jam, since a step's products need their whole size in it, which can give a false lack of growth. Growth can be very sensitive to those sizes: making one residue 7% smaller cut one cycle's a hundredfold, and giving fragments that differ only in H their own sizes, in place of one, moved some onsets by over 200 K, in several functionals alike. The model also assumes that H crowds only H, that bare metal atoms crowd only each other, that a co-reactant's own O, N, halogen, Si, B, Al or Zn species crowd only each other (but for O beside a halide or oxide precursor), and that all the rest crowd each other. In DFT's layers those groups do crowd each other. The assumption stands in for a real layer's defects and for reactions on top of it, so the groups' amounts can add up to more than a real face holds. One further run has a single group. Where a layer was calculated in two cells, and its lone fragment binds more strongly in the wider one than in the narrower, that gain counts as part of the crowding here, also for the fragments that take its curve, and so isn't in the printed steps."}, "checks_against_measurements": ["This model missed our pass mark against published processes (70% of each outcome right, and temperatures within 50 K, better than guessing their median and 75% in order). So did an earlier version, whose cases guided its changes. It ran at its own doses, on flat faces, and is fitted to no case, but wasn't built blind to any. Growth counted, self-limited or not, at any temperature that the paper tried, unless one foreign solid stayed favoured. The figures are rev-vdW-DF2's. Its new cases are too few for a pass. Of 6 processes that grew the metal, it grew it in 3, but all of those are just old cases with one more dose. In 6 that grew an oxide or a nitride, it grew no metal, but nothing else either. For 7 precursors, its temperatures of decomposition were a mean 219 K from the published ones (42% of the absolute temperature; +162 K with its sign), or 120 K (23%; +40 K) if their carbon can become graphite, against 85 K for guessing their median. Many of the published ones are only upper bounds, and one is disputed. On the old cases, which are no test of the changes, it grew the metal in 19 of the 24 that did (RPBE in 4, and rev-vdW-DF2 in 2 if every adsorbate crowds every other), and wrongly in 3 of the 11 that didn't. It was off by 78 K (16%; +58 K) in 18 lowest reported temperatures of growth, against 47 K for guessing, and by 267 K (50%; +255 K) in 8 of decomposition, or 126 K (24%; +37 K) with graphite, against 86 K. Temperatures outside 50 to 650 °C count as those ends, and without graphite 9 of the 15 precursors didn't decompose below 650 °C. Most of the processes that grew the metal burn the ligands of Ru, Rh or Ir, and none confirms the model's growth from a chloride, or of a silicide or an aluminide.", "Against the tabulated enthalpies of 26 whole reactions of 12 precursors (halides, carbonyls and RuO₄), for each molecule of precursor, the mean absolute error was 1.57 eV (47% of the mean size) in rev-vdW-DF2, 1.59 (47%) in r²SCAN+rVV10, 1.94 (57%) in optB88-vdW and 1.76 (52%) in RPBE. Every one was too far uphill in every method, so the methods' spread doesn't show this error. VASP repeated three of them in all but RPBE, and was a further 0.05 to 0.36 eV uphill (2% to 13% of the error). In rev-vdW-DF2, 93 differences between them of over 0.3 eV (5.1 on average) were 15% off, and 95% had the right sign. So rev-vdW-DF2 missed our pass mark (0.5 eV and 15%). For 3 that burn two precursors' ligands, the mean absolute error was 5.53 eV (8.9% of the mean size) in rev-vdW-DF2, 4.46 (7.1%) in r²SCAN+rVV10, 5.67 (9.1%) in optB88-vdW and 4.88 (7.8%) in RPBE. So rev-vdW-DF2 missed our pass mark (the same).", "Against 15 barriers of small molecules on Ru, Rh, Ir and NiAl, derived from measurements (three are those of functionals that match molecular beams, one of them RPBE), the mean absolute error was 0.41 eV (46% of the mean size) in rev-vdW-DF2, 0.50 (55%) in r²SCAN+rVV10, 0.35 (39%) in optB88-vdW and 0.16 (18%) in RPBE. On average rev-vdW-DF2 put the 7 from the gas 0.56 eV (77%) too low, the 5 splittings on the surface 0.29 eV (31%) too low and the 3 recombinations 0.28 eV (22%) too high. In rev-vdW-DF2, 29 differences between them of over 0.2 eV (0.87 on average) were 58% off, and 86% had the right sign. So rev-vdW-DF2 missed our pass mark (0.2 eV and 25%, with differences under 50% off and 85% right in sign). RPBE met it. Trends between faces are barely tested. No measured case had a halogen, a precursor or a large ligand, or was on Mo or a silicide.", "Against 9 binding energies of H, O and small molecules on Ru, Rh and Ir, derived from measurements, the mean absolute error was 0.33 eV (29% of the mean size) in rev-vdW-DF2, 0.49 (43%) in r²SCAN+rVV10, 0.33 (29%) in optB88-vdW and 0.29 (25%) in RPBE. In rev-vdW-DF2, all of them were too strong. RPBE's error is mostly that of NH₃ and two alkanes, which it binds too weakly or not at all. In rev-vdW-DF2, 7 differences between them of over 0.2 eV (0.61 on average) were 25% off, and 100% had the right sign. So rev-vdW-DF2 missed our pass mark (0.2 eV and 25%, with differences under 50% off and 85% right in sign). Trends between faces are barely tested. No measured case had a halogen, a precursor or a large ligand, or was on Mo or a compound."], "this_network": {"fragments": 79, "steps": {"with a saddle": 108, "with an estimated top": 3}, "layers": 13}, "how_steps_are_given": "Each functional's list is the reaction energy and the barrier (electronic, in eV), and log10 of the rate constant per second at 200, 300 and 400 °C. All are for the bare face, and count from reactants that lie apart, so crowding changes them. A rate is the constant times each reactant's coverage, and a landing's is for one site at its dose's pressure. The bonds and the prefactor are rev-vdW-DF2's, and the prefactor goes with the electronic barrier at 300 °C. The lists of fastest steps rank only scissions, chosen transfers and desorption, and not additions or most other reverse steps, which may be faster.", "cycle": {"simulation": "rev-vdW-DF2's at 400 °C", "outcome": "no growth of Rh, with solid C favoured", "route": "A closed route for one unit of film, which doesn't run at any useful rate. It's pieced together from the commonest steps in any of that simulation's cycles, with a preference for taking up a co-reactant and for ordinary by-products.", "net": {"reaction": "Rh(cod)Cp(g) + 35/2 HCHO(g) → Rh(s) + 35/2 CO(g) + 13 CH4(g)", "electronic energy, and free energy at 200, 300 and 400 °C with each gas at 1 bar, in eV": {"rev-vdW-DF2": [-6.68, -15.39, -17.11, -18.8], "r²SCAN+rVV10": [-7.55, -16.27, -17.99, -19.68], "optB88-vdW": [-7.47, -16.19, -17.91, -19.6], "RPBE": [-9.72, -18.44, -20.16, -21.85]}, "agreement": "The functionals agree on the sign at 300 °C, where they differ by up to 3.05 eV, or 17% of its mean size.", "by_other_methods": {"about": "Enthalpy at 298 K, partly from measurement. The gases and the solid's free atoms are in each method, in Gaussians, with rev-vdW-DF2's vibrations. The atoms condense by their elements' measured enthalpies of sublimation (CRC Handbook, 2000), and a compound forms from its elements in rev-vdW-DF2. It has no spin–orbit coupling, whose lowering of a heavy atom would put deposition further downhill. No rate or simulation uses it. Against the tabulated enthalpies of 12 reductions of gaseous halides and oxides by H₂, the mean absolute error was 0.46 eV (20% of the mean size) in ωB97M-V, 0.55 (23%) in ωB97M(2) and 0.35 (15%) in CCSD(T). So ωB97M-V missed our pass mark (0.5 eV and 15%). On the 26 reactions by which the slabs' methods were checked, the mean absolute error was 0.72 eV (21% of the mean size) in ωB97M-V, 0.85 (25%) in ωB97M(2) and 0.32 (9.4%) in CCSD(T). On the 3 that burn ligands, the mean absolute error was 1.68 eV (2.7% of the mean size) in ωB97M-V, 1.68 (2.7%) in ωB97M(2) and 0.32 (2.1%) in CCSD(T) (on the 1 that gave a value). No scored case had Rh or Ir.", "enthalpy_at_25_°C_eV": {"CCSD(T)": -12.63, "ωB97M-V": -12.79, "ωB97M(2)": -12.52}}}, "doses": [{"dose": "Rh(cod)Cp", "sum": "Rh(cod)Cp(g) + 18 CCHCHC* → Rh(s) + 10 CCHCHCHCCHCHC* + CCHCHCHC*", "steps": [{"step": "Rh(cod)Cp(g) → Rh(cod)(Cp)*", "rev-vdW-DF2": [-1.54, 0.0, 3.7, 3.6, 3.6], "r²SCAN+rVV10": [-1.93, 0.0, 3.7, 3.6, 3.6], "optB88-vdW": [-1.51, 0.0, 3.7, 3.6, 3.6], "RPBE": [0.18, 0.18, -3.3, -2.9, -2.5]}, {"step": "Rh(cod)(Cp)* → Rh(cyclo[CCHCHCHCH])(cod)* + H*", "rev-vdW-DF2": [-1.94, 0.51, 8.7, 9.4, 10.0], "r²SCAN+rVV10": [-2.09, 0.53, 8.5, 9.3, 9.8], "optB88-vdW": [-1.91, 0.46, 9.2, 9.8, 10.3], "RPBE": [-1.05, 0.65, 7.2, 8.2, 8.9], "bonds_at_the_saddle": "C–H 1.43 Å", "log10_prefactor": 13.9}, {"step": "Rh(cyclo[CCHCHCHCH])(cod)* → Rh(cod)* + cyclo[CCHCHCHCH]*", "rev-vdW-DF2": [0.57, 0.72, 5.7, 7.0, 7.9], "r²SCAN+rVV10": [0.56, 0.74, 5.5, 6.8, 7.8], "optB88-vdW": [0.55, 0.67, 6.2, 7.4, 8.3], "RPBE": [0.36, 0.54, 7.6, 8.6, 9.2], "bonds_at_the_saddle": "Rh–C 3.29 Å", "log10_prefactor": 13.3}, {"step": "Rh(cod)* → Rh(cyclo[CH2CH2CHCHCH2CHCHCH])* + H*", "rev-vdW-DF2": [0.12, 0.98, 3.3, 4.9, 6.0], "r²SCAN+rVV10": [0.09, 0.9, 4.1, 5.5, 6.6], "optB88-vdW": [0.18, 1.06, 2.4, 4.2, 5.4], "RPBE": [0.2, 1.36, -0.8, 1.5, 3.2], "bonds_at_the_saddle": "C–H 1.18 Å", "log10_prefactor": 13.5}, {"step": "Rh(cyclo[CH2CH2CHCHCH2CHCHCH])* → Rh* + cyclo[CH2CH2CHCHCH2CHCHCH]*", "note": "Its top is the highest of several saddles.", "rev-vdW-DF2": [0.19, 1.14, 1.4, 3.3, 4.5], "r²SCAN+rVV10": [-0.02, 1.01, 2.8, 4.4, 5.5], "optB88-vdW": [0.3, 1.21, 0.6, 2.6, 4.0], "RPBE": [1.02, 1.96, -7.3, -4.0, -1.6], "bonds_at_the_saddle": "Rh–C 2.02 Å", "log10_prefactor": 13.3}, {"step": "cyclo[CH2CH2CHCHCH2CHCHCH]* → cyclo[CH2CHCHCHCH2CHCHCH]* + H*", "rev-vdW-DF2": [-0.43, 0.4, 9.9, 10.5, 10.9], "r²SCAN+rVV10": [-0.5, 0.38, 10.1, 10.6, 11.0], "optB88-vdW": [-0.34, 0.5, 8.9, 9.6, 10.2], "RPBE": [-0.25, 0.55, 8.4, 9.2, 9.8], "bonds_at_the_saddle": "C–H 1.48 Å", "log10_prefactor": 14.0}, {"step": "cyclo[CH2CHCHCHCH2CHCHCH]* → cyclo[CCHCH2CHCHCHCH2CH]* + H*", "rev-vdW-DF2": [0.06, 0.55, 8.6, 9.4, 10.0], "r²SCAN+rVV10": [0.03, 0.55, 8.5, 9.3, 9.9], "optB88-vdW": [0.13, 0.62, 7.8, 8.7, 9.4], "RPBE": [0.11, 0.61, 7.9, 8.8, 9.5], "bonds_at_the_saddle": "C–H 1.62 Å", "log10_prefactor": 14.2}, {"step": "cyclo[CCHCH2CHCHCHCH2CH]* → cyclo[CCCH2CHCHCHCH2CH]* + H*", "rev-vdW-DF2": [-0.12, 0.45, 9.4, 10.1, 10.5], "r²SCAN+rVV10": [-0.14, 0.46, 9.3, 10.0, 10.4], "optB88-vdW": [-0.06, 0.51, 8.8, 9.5, 10.1], "RPBE": [-0.08, 0.5, 8.9, 9.6, 10.1], "bonds_at_the_saddle": "C–H 1.57 Å", "log10_prefactor": 14.0}, {"step": "cyclo[CCCH2CHCHCHCH2CH]* → cyclo[CCCH2CHCHCCH2CH]* + H*", "rev-vdW-DF2": [-0.08, 0.58, 8.2, 9.0, 9.6], "r²SCAN+rVV10": [-0.11, 0.59, 8.0, 8.9, 9.5], "optB88-vdW": [0.08, 0.73, 6.6, 7.7, 8.5], "RPBE": [0.13, 0.79, 6.0, 7.2, 8.1], "bonds_at_the_saddle": "C–H 1.52 Å", "log10_prefactor": 14.1}, {"step": "cyclo[CCCH2CHCHCCH2CH]* → cyclo[CCCH2CHCHCCHCH]* + H*", "rev-vdW-DF2": [-0.29, 0.53, 9.0, 9.7, 10.3], "r²SCAN+rVV10": [-0.36, 0.49, 9.4, 10.1, 10.6], "optB88-vdW": [-0.18, 0.66, 7.6, 8.6, 9.3], "RPBE": [-0.19, 0.64, 7.9, 8.8, 9.5], "bonds_at_the_saddle": "C–H 1.49 Å", "log10_prefactor": 14.4}, {"step": "cyclo[CCCH2CHCHCCHCH]* → cyclo[CCCHCHCCHCHCH]* + H*", "rev-vdW-DF2": [-0.32, 0.69, 7.0, 8.1, 8.8], "r²SCAN+rVV10": [-0.42, 0.64, 7.4, 8.4, 9.2], "optB88-vdW": [-0.28, 0.76, 6.1, 7.4, 8.3], "RPBE": [-0.28, 0.75, 6.2, 7.5, 8.3], "bonds_at_the_saddle": "C–H 1.48 Å", "log10_prefactor": 14.1}, {"step": "cyclo[CCCHCHCCHCHCH]* → CCHCHCHCCHCHC*", "rev-vdW-DF2": [-0.56, 0.98, 3.1, 4.8, 6.1], "r²SCAN+rVV10": [-0.74, 0.96, 3.2, 4.9, 6.2], "optB88-vdW": [-0.52, 1.02, 2.5, 4.4, 5.7], "RPBE": [-0.53, 1.0, 2.8, 4.6, 5.9], "bonds_at_the_saddle": "C–C 1.95 Å", "log10_prefactor": 13.4}, {"step": "cyclo[CCHCHCHCH]* → CHCHCHCHC*", "rev-vdW-DF2": [-0.57, 0.85, 4.3, 5.8, 6.9], "r²SCAN+rVV10": [-0.67, 0.87, 4.1, 5.6, 6.7], "optB88-vdW": [-0.51, 0.9, 3.8, 5.4, 6.5], "RPBE": [-0.5, 0.89, 3.9, 5.4, 6.6], "bonds_at_the_saddle": "C–C 1.98 Å", "log10_prefactor": 13.3}, {"step": "CHCHCHCHC* → CCHCHCHC* + H*", "rev-vdW-DF2": [-0.23, 0.39, 10.6, 11.1, 11.6], "r²SCAN+rVV10": [-0.3, 0.35, 11.0, 11.5, 11.9], "optB88-vdW": [-0.21, 0.42, 10.2, 10.8, 11.3], "RPBE": [-0.27, 0.37, 10.8, 11.3, 11.7], "bonds_at_the_saddle": "C–H 1.50 Å", "log10_prefactor": 14.5}, {"step": "CCHCHC* + H* → CHCHCHC*", "times": "9", "rev-vdW-DF2": [0.25, 0.58, 7.1, 8.2, 9.0], "r²SCAN+rVV10": [0.31, 0.62, 6.7, 7.8, 8.7], "optB88-vdW": [0.21, 0.58, 7.0, 8.1, 8.9], "RPBE": [0.23, 0.59, 7.0, 8.1, 8.9], "bonds_at_the_saddle": "C–H 1.57 Å", "log10_prefactor": 13.3}, {"step": "CHCHCHC* + CCHCHC* → CCHCHCHCCHCHC*", "times": "9", "rev-vdW-DF2": [-0.26, 1.11, 1.0, 3.1, 4.6], "r²SCAN+rVV10": [-0.2, 1.25, -0.5, 1.9, 3.6], "optB88-vdW": [-0.35, 0.99, 2.3, 4.2, 5.5], "RPBE": [-0.24, 0.99, 2.3, 4.2, 5.5], "bonds_at_the_saddle": "C–C 1.98 Å", "log10_prefactor": 12.9}, {"step": "Rh* → Rh(s)", "reaction_energy_eV": {"rev-vdW-DF2": -1.55, "r²SCAN+rVV10": -1.62, "optB88-vdW": -1.47, "RPBE": -1.36}}]}, {"dose": "HCHO", "sum": "10 CCHCHCHCCHCHC* + CCHCHCHC* + 35/2 HCHO(g) → 18 CCHCHC* + 35/2 CO(g) + 13 CH4(g)", "steps": [{"step": "HCHO(g) → HCHO*", "times": "35/2", "rev-vdW-DF2": [-1.13, 0.0, 5.2, 5.1, 5.1], "r²SCAN+rVV10": [-1.4, 0.0, 5.2, 5.1, 5.1], "optB88-vdW": [-1.11, 0.0, 5.2, 5.1, 5.1], "RPBE": [-0.34, 0.0, 3.7, 3.3, 3.1]}, {"step": "HCHO* → HCO* + H*", "times": "35/2", "rev-vdW-DF2": [-0.52, 0.13, 13.0, 13.0, 13.1], "r²SCAN+rVV10": [-0.57, 0.11, 13.0, 13.1, 13.1], "optB88-vdW": [-0.43, 0.22, 12.1, 12.3, 12.5], "RPBE": [-0.49, 0.14, 13.0, 13.0, 13.1], "bonds_at_the_saddle": "C–H 1.40 Å", "log10_prefactor": 14.2}, {"step": "HCO* → CO* + H*", "times": "35/2", "rev-vdW-DF2": [-1.08, 0.34, 10.3, 10.8, 11.2], "r²SCAN+rVV10": [-1.15, 0.31, 10.7, 11.2, 11.5], "optB88-vdW": [-1.01, 0.39, 9.8, 10.4, 10.9], "RPBE": [-1.15, 0.35, 10.2, 10.8, 11.2], "bonds_at_the_saddle": "C–H 1.19 Å", "log10_prefactor": 13.9}, {"step": "CO* → CO(g)", "times": "35/2", "rev-vdW-DF2": [2.1, 2.1, -5.7, -1.9, 0.7], "r²SCAN+rVV10": [2.3, 2.3, -7.8, -3.7, -0.8], "optB88-vdW": [2.0, 2.0, -4.6, -1.0, 1.5], "RPBE": [1.58, 1.58, -0.2, 2.7, 4.6], "log10_prefactor": 16.6}, {"step": "CCHCHCHCCHCHC* → CHCHCHC* + CCHCHC*", "times": "11", "rev-vdW-DF2": [0.26, 1.37, -0.4, 2.1, 3.9], "r²SCAN+rVV10": [0.2, 1.45, -1.3, 1.3, 3.2], "optB88-vdW": [0.35, 1.34, -0.1, 2.3, 4.1], "RPBE": [0.24, 1.23, 1.1, 3.3, 4.9], "bonds_at_the_saddle": "C–C 1.98 Å", "log10_prefactor": 14.1}, {"step": "CHCHCHC* → CHCHC* + CH*", "times": "4", "rev-vdW-DF2": [0.0, 0.92, 3.6, 5.3, 6.4], "r²SCAN+rVV10": [-0.09, 0.96, 3.2, 4.9, 6.1], "optB88-vdW": [0.0, 0.94, 3.4, 5.1, 6.3], "RPBE": [-0.01, 0.94, 3.5, 5.1, 6.3], "bonds_at_the_saddle": "C–C 1.94 Å", "log10_prefactor": 13.4}, {"step": "CCHCHCHC* + CHCHC* → CCHCHCHCCHCHC*", "rev-vdW-DF2": [-0.22, 1.1, 1.2, 3.2, 4.7], "r²SCAN+rVV10": [-0.16, 1.21, -0.1, 2.2, 3.8], "optB88-vdW": [-0.2, 1.08, 1.4, 3.4, 4.8], "RPBE": [-0.06, 1.16, 0.5, 2.7, 4.2], "bonds_at_the_saddle": "C–C 2.01 Å", "log10_prefactor": 12.9}, {"step": "CHCHCHC* → CCHCHC* + H*", "times": "7", "rev-vdW-DF2": [-0.25, 0.33, 10.8, 11.2, 11.5], "r²SCAN+rVV10": [-0.31, 0.3, 11.0, 11.4, 11.7], "optB88-vdW": [-0.21, 0.38, 10.2, 10.7, 11.1], "RPBE": [-0.23, 0.36, 10.4, 10.9, 11.3], "bonds_at_the_saddle": "C–H 1.57 Å", "log10_prefactor": 14.1}, {"step": "CHCHC* → CHC* + CH*", "times": "3", "rev-vdW-DF2": [-0.07, 1.14, 2.0, 4.1, 5.5], "r²SCAN+rVV10": [-0.16, 1.19, 1.5, 3.6, 5.1], "optB88-vdW": [0.0, 1.17, 1.7, 3.8, 5.2], "RPBE": [-0.01, 1.18, 1.6, 3.7, 5.2], "bonds_at_the_saddle": "C–C 2.00 Å", "log10_prefactor": 14.1}, {"step": "CHC* + H* → C2H2*", "times": "3", "rev-vdW-DF2": [-0.27, 0.7, 6.0, 7.3, 8.3], "r²SCAN+rVV10": [-0.17, 0.75, 5.4, 6.8, 7.8], "optB88-vdW": [-0.4, 0.7, 6.0, 7.3, 8.3], "RPBE": [-0.39, 0.7, 6.0, 7.3, 8.2], "bonds_at_the_saddle": "C–H 1.61 Å", "log10_prefactor": 13.5}, {"step": "C2H2* → 2 CH*", "times": "3", "rev-vdW-DF2": [-0.46, 0.68, 6.0, 7.1, 8.0], "r²SCAN+rVV10": [-0.57, 0.65, 6.3, 7.4, 8.2], "optB88-vdW": [-0.4, 0.73, 5.4, 6.7, 7.6], "RPBE": [-0.4, 0.72, 5.5, 6.8, 7.7], "bonds_at_the_saddle": "C–C 2.31 Å", "log10_prefactor": 13.1}, {"step": "CH* + H* → CH2*", "times": "13", "rev-vdW-DF2": [0.59, 0.64, 6.3, 7.5, 8.4], "r²SCAN+rVV10": [0.65, 0.69, 5.7, 7.1, 8.0], "optB88-vdW": [0.56, 0.64, 6.3, 7.6, 8.4], "RPBE": [0.55, 0.62, 6.6, 7.8, 8.6], "bonds_at_the_saddle": "C–H 1.44 Å", "log10_prefactor": 13.2}, {"step": "CH2* + H* → CH3*", "times": "13", "rev-vdW-DF2": [0.18, 0.59, 6.7, 7.9, 8.7], "r²SCAN+rVV10": [0.23, 0.64, 6.1, 7.4, 8.3], "optB88-vdW": [0.12, 0.58, 6.8, 7.9, 8.8], "RPBE": [0.14, 0.58, 6.8, 7.9, 8.8], "bonds_at_the_saddle": "C–H 1.58 Å", "log10_prefactor": 13.1}, {"step": "CH3* + H* → CH4*", "times": "13", "rev-vdW-DF2": [0.05, 0.67, 6.7, 8.0, 9.0], "r²SCAN+rVV10": [0.22, 0.79, 5.3, 6.9, 8.1], "optB88-vdW": [-0.15, 0.57, 7.7, 8.9, 9.8], "RPBE": [0.44, 9.0, 10.0, 10.7], "bonds_at_the_saddle": "C–H 1.55 Å", "log10_prefactor": 13.9}, {"step": "CH4* → CH4(g)", "times": "13", "rev-vdW-DF2": [0.14, 0.14, 11.2, 11.3, 11.3], "r²SCAN+rVV10": [0.21, 0.21, 10.6, 10.8, 10.9], "optB88-vdW": [0.19, 0.19, 10.8, 10.9, 11.0], "RPBE": [-0.11, 0.0, 13.0, 13.1, 13.1], "log10_prefactor": 12.6}]}]}, "competing_reactions": {"fastest_steps_of_each_reactant_and_ligand": {"Rh(cod)(Cp)*": [{"step": "Rh(cod)(Cp)* → Rh(cyclo[CCHCHCHCH])(cod)* + H*", "values": "as above"}, {"step": "Rh(cod)(Cp)* → Rh(cod)* + (Cp)*", "note": "Its top isn't a converged saddle, but is held where a learned potential's was.", "rev-vdW-DF2": [-2.05, 7.8, 8.6, 9.2], "r²SCAN+rVV10": [-2.19, 0.5, 7.6, 8.4, 9.0], "optB88-vdW": [-2.1, 0.4, 8.7, 9.3, 9.8], "RPBE": [-1.43, 0.6, 6.5, 7.5, 8.2], "log10_prefactor": 12.8}, {"step": "Rh(cod)(Cp)* → Rh(cyclo[CH2CH2CHCHCH2CHCHCH])(Cp)* + H*", "rev-vdW-DF2": [-1.56, 0.83, 5.7, 7.0, 8.0], "r²SCAN+rVV10": [-1.82, 0.88, 5.2, 6.6, 7.6], "optB88-vdW": [-1.47, 0.77, 6.3, 7.5, 8.4], "RPBE": [-0.27, 0.9, 5.0, 6.4, 7.5], "bonds_at_the_saddle": "C–H 1.56 Å", "log10_prefactor": 14.3}, {"step": "Rh(cod)(Cp)* → Rh(cod)Cp(g)", "rev-vdW-DF2": [1.54, 1.54, 1.6, 4.4, 6.3], "r²SCAN+rVV10": [1.93, 1.93, -2.5, 1.0, 3.5], "optB88-vdW": [1.51, 1.51, 2.0, 4.8, 6.6], "RPBE": [-0.18, 0.0, 13.0, 13.1, 13.1], "log10_prefactor": 18.0}], "HCHO*": [{"step": "HCHO* → HCO* + H*", "values": "as above"}, {"step": "HCHO* → HCHO(g)", "rev-vdW-DF2": [1.13, 1.13, 6.0, 7.9, 9.3], "r²SCAN+rVV10": [1.4, 1.4, 3.2, 5.6, 7.3], "optB88-vdW": [1.11, 1.11, 6.2, 8.1, 9.4], "RPBE": [0.34, 0.34, 13.0, 13.1, 13.1], "log10_prefactor": 17.9}, {"step": "HCHO* → CH2* + O*", "rev-vdW-DF2": [-0.33, 1.1, 2.1, 4.1, 5.5], "r²SCAN+rVV10": [-0.43, 1.14, 1.7, 3.7, 5.2], "optB88-vdW": [-0.24, 1.08, 2.3, 4.2, 5.6], "RPBE": [-0.23, 1.13, 1.8, 3.9, 5.3], "bonds_at_the_saddle": "C–O 2.04 Å", "log10_prefactor": 13.8}], "cod*": [{"step": "cod* → cyclo[CH2CH2CHCHCH2CHCHCH]* + H*", "rev-vdW-DF2": [-0.63, 0.23, 11.5, 11.7, 11.9], "r²SCAN+rVV10": [-0.7, 0.22, 11.5, 11.7, 11.9], "optB88-vdW": [-0.54, 0.31, 10.6, 11.0, 11.3], "RPBE": [-0.46, 0.35, 10.1, 10.6, 11.0], "bonds_at_the_saddle": "C–H 1.33 Å", "log10_prefactor": 13.7}, {"step": "cod* → cod(g)", "rev-vdW-DF2": [2.06, 2.06, -3.5, 0.4, 3.1], "r²SCAN+rVV10": [2.57, 2.57, -9.0, -4.1, -0.8], "optB88-vdW": [1.95, 1.95, -2.3, 1.3, 3.9], "RPBE": [-0.06, 0.0, 13.0, 13.1, 13.1], "log10_prefactor": 18.5}], "(Cp)*": [{"step": "(Cp)* → cyclo[CCHCHCHCH]* + H*", "rev-vdW-DF2": [0.69, 1.13, 2.8, 4.7, 6.0], "r²SCAN+rVV10": [0.66, 1.16, 2.6, 4.5, 5.9], "optB88-vdW": [0.74, 1.19, 2.3, 4.2, 5.6], "RPBE": [0.74, 1.19, 2.3, 4.2, 5.6], "bonds_at_the_saddle": "C–H 1.71 Å", "log10_prefactor": 14.7}, {"step": "(Cp)* → CHCHCHCHCH*", "rev-vdW-DF2": [0.36, 1.14, 1.6, 3.6, 5.0], "r²SCAN+rVV10": [0.31, 1.17, 1.3, 3.3, 4.8], "optB88-vdW": [0.44, 1.2, 0.9, 3.0, 4.5], "RPBE": [1.23, 0.6, 2.8, 4.3], "bonds_at_the_saddle": "C–C 1.99 Å", "log10_prefactor": 13.6}]}, "the_precursor_alone": {"about": "One dose and purge of the precursor on the clean face at 400 °C, in rev-vdW-DF2's simulation.", "gases_given_off_less_taken_up_per_nm2": {"H2(g)": 7.0, "Rh(cod)Cp(g)": -1.3}, "left_on_each_nm2": {"CCHCHC*": 4.2, "C*": 0.19}, "one_of_its_routes": "Rh(cod)Cp(g) → Rh(s) + 13/4 CCHCHC* + 21/4 H2(g)", "steps": [{"step": "Rh(cod)Cp(g) → Rh(cod)(Cp)*", "values": "as above"}, {"step": "Rh(cod)(Cp)* → Rh(cyclo[CCHCHCHCH])(cod)* + H*", "values": "as above"}, {"step": "Rh(cyclo[CCHCHCHCH])(cod)* → Rh(cod)* + cyclo[CCHCHCHCH]*", "values": "as above"}, {"step": "Rh(cod)* → Rh(cyclo[CH2CH2CHCHCH2CHCHCH])* + H*", "values": "as above"}, {"step": "Rh(cyclo[CH2CH2CHCHCH2CHCHCH])* → Rh* + cyclo[CH2CH2CHCHCH2CHCHCH]*", "values": "as above"}, {"step": "cyclo[CH2CH2CHCHCH2CHCHCH]* → cyclo[CH2CHCHCHCH2CHCHCH]* + H*", "values": "as above"}, {"step": "cyclo[CH2CHCHCHCH2CHCHCH]* → cyclo[CCHCH2CHCHCHCH2CH]* + H*", "values": "as above"}, {"step": "cyclo[CCHCH2CHCHCHCH2CH]* → cyclo[CCCH2CHCHCHCH2CH]* + H*", "values": "as above"}, {"step": "cyclo[CCCH2CHCHCHCH2CH]* → cyclo[CCCH2CHCHCCH2CH]* + H*", "values": "as above"}, {"step": "cyclo[CCCH2CHCHCCH2CH]* → cyclo[CCCH2CHCHCCHCH]* + H*", "values": "as above"}, {"step": "cyclo[CCCH2CHCHCCHCH]* → cyclo[CCCHCHCCHCHCH]* + H*", "values": "as above"}, {"step": "cyclo[CCCHCHCCHCHCH]* → CCHCHCHCCHCHC*", "values": "as above"}, {"step": "cyclo[CCHCHCHCH]* → CHCHCHCHC*", "values": "as above"}, {"step": "CHCHCHCHC* → CCHCHCHC* + H*", "values": "as above"}, {"step": "CCHCHCHC* → CHCHCHC* + C*", "times": "3/4", "rev-vdW-DF2": [0.58, 1.68, -4.7, -1.6, 0.5], "r²SCAN+rVV10": [0.44, 1.68, -4.7, -1.7, 0.5], "optB88-vdW": [0.71, 1.69, -4.8, -1.8, 0.4], "RPBE": [0.76, 1.72, -5.2, -2.0, 0.2], "bonds_at_the_saddle": "C–C 2.31 Å", "log10_prefactor": 13.1}, {"step": "Rh* → Rh(s)", "values": "as above"}, {"step": "CCHCHCHCCHCHC* → CHCHCHC* + CCHCHC*", "times": "5/4", "values": "as above"}, {"step": "CHCHCHC* → CCHCHC* + H*", "times": "2", "values": "as above"}, {"step": "C* + H* → CH*", "times": "1/2", "rev-vdW-DF2": [-0.28, 0.74, 5.5, 6.9, 7.8], "r²SCAN+rVV10": [-0.17, 0.82, 4.7, 6.2, 7.3], "optB88-vdW": [-0.35, 0.74, 5.5, 6.9, 7.9], "RPBE": [-0.37, 0.73, 5.6, 7.0, 8.0], "bonds_at_the_saddle": "C–H 1.61 Å", "log10_prefactor": 13.4}, {"step": "CH* + C* → CHC*", "times": "1/4", "rev-vdW-DF2": [0.45, 1.33, -1.1, 1.3, 3.1], "r²SCAN+rVV10": [0.57, 1.42, -2.1, 0.5, 2.4], "optB88-vdW": [0.45, 1.31, -1.0, 1.5, 3.2], "RPBE": [0.42, 1.3, -0.8, 1.6, 3.3], "bonds_at_the_saddle": "C–C 2.29 Å", "log10_prefactor": 13.0}, {"step": "CHC* + CH* → CHCHC*", "times": "1/4", "rev-vdW-DF2": [0.07, 1.21, 0.1, 2.3, 3.9], "r²SCAN+rVV10": [0.16, 1.35, -1.4, 1.2, 2.9], "optB88-vdW": [0.0, 1.17, 0.5, 2.7, 4.2], "RPBE": [0.01, 1.19, 0.3, 2.5, 4.1], "bonds_at_the_saddle": "C–C 2.00 Å", "log10_prefactor": 13.0}, {"step": "CCHCHCHC* + CHCHC* → CCHCHCHCCHCHC*", "times": "1/4", "values": "as above"}, {"step": "2 H* → H2*, with no saddle by assumption", "times": "21/4", "note": "Many starts of H2* fell apart as they relaxed on the learned potential PET-MAD, so the simulation lets it split and rejoin with no saddle, beside any path that has one. DFT didn't test that.", "reaction_energy_eV": {"rev-vdW-DF2": 0.57, "r²SCAN+rVV10": 0.62, "optB88-vdW": 0.53, "RPBE": 0.53}}, {"step": "H2* → H2(g)", "times": "21/4", "rev-vdW-DF2": [9.4, 10.2, 10.7], "r²SCAN+rVV10": [0.65, 0.65, 7.4, 8.6, 9.3], "optB88-vdW": [0.39, 0.39, 10.3, 10.9, 11.3], "RPBE": [0.22, 0.22, 12.0, 12.3, 12.6], "log10_prefactor": 14.3}]}, "by_thermodynamics": {"about": "Each reactant's most favourable overall reaction by itself or with the film, whatever its rate, among the calculated solids and this network's gases, by rev-vdW-DF2's free energy at 300 °C.", "Rh(cod)Cp": {"reaction": "Rh(cod)Cp(g) → Rh(s) + 35/4 C(s) + 17/4 CH4(g)", "electronic energy, and free energy at 200, 300 and 400 °C with each gas at 1 bar, in eV": {"rev-vdW-DF2": [-5.31, -7.59, -8.02, -8.43], "r²SCAN+rVV10": [-5.47, -7.75, -8.17, -8.58], "optB88-vdW": [-5.5, -7.78, -8.2, -8.61], "RPBE": [-4.63, -6.91, -7.34, -7.74]}, "agreement": "The functionals agree on the sign at 300 °C, where they differ by up to 0.86 eV, or 11% of its mean size."}, "HCHO": {"reaction": "HCHO(g) → 1/2 CO2(g) + 1/2 CH4(g)", "electronic energy, and free energy at 200, 300 and 400 °C with each gas at 1 bar, in eV": {"rev-vdW-DF2": [-1.35, -1.21, -1.19, -1.17], "r²SCAN+rVV10": [-1.45, -1.31, -1.29, -1.28], "optB88-vdW": [-1.33, -1.19, -1.17, -1.15], "RPBE": [-1.36, -1.22, -1.21, -1.19]}, "agreement": "The functionals agree on the sign at 300 °C, where they differ by up to 0.12 eV, or 10% of its mean size."}}, "decomposition_in_the_gas": {"method": "Single points in Gaussian bases in our DFT code, on PBE0-D3(BJ) structures, for the single steps that a search with the learned potential OrbMol-v2 found likeliest. Saddles have transition-state theory's rates, and bonds that break without one a ceiling, from rejoining at every collision. The rates are for 10 Pa of the vapour in 100 Pa of N2, and are forward ones alone, so less is lost where the products rejoin. Surfaces, chains and routes of several steps aren't counted, and can be far faster. Against 5 measured rates of silanes' and aluminium alkyls' eliminations at high pressure, the rates were off by a mean factor of 18.1 in ωB97M-V, 19.8 in PBE0-D3(BJ) and 86.0 in r²SCAN-D4. As free-energy barriers, in ωB97M-V, 8 differences between them of over 0.2 eV (0.68 on average) were 29% off, and 100% had the right sign. So ωB97M-V missed our pass mark (tenfold, with differences under 50% off and 85% right in sign). No transition metal's rate was checked, nor the slowing at low pressure. These rates aren't in the simulation.", "Rh(cod)Cp": {"fastest_at_400_°C": "Rh(cod)Cp → RhCp + cod", "doubts": ["A cyclic diene can pass its hydrogens to the metal and on to another ligand, or lose them as H2, in several steps, which the total lacks.", "Some of these results are doubtful; see the notes after them."], "log10 of a ceiling on the calculated channels' forward rate per second at 200, 300 and 400 °C": {"ωB97M-V": [-16.3, -9.9, -5.5], "PBE0-D3(BJ)": [-18.6, -11.9, -7.1], "r²SCAN-D4": [-21.1, -14.0, -8.9], "ωB97M(2)": [-23.5, -15.9, -10.6], "CCSD(T)": [-22.4, -15.0, -9.7]}, "notes_on_the_results": {"doubts": ["The fastest channel, Rh(cod)Cp → RhCp + cod, needs a change of spin, so its real rate may be lower by many powers of ten.", "ωB97M-V's energy of Rh(cod)Cp → RhCp + cod is 55 kJ/mol below CCSD(T)'s 396 (both electronic), so the main value is unsure."]}}, "HCHO": {"fastest_at_400_°C": "HCHO → CO + H2", "log10 of the calculated channels' forward rate per second at 200, 300 and 400 °C": {"ωB97M-V": [-27.2, -20.6, -16.0], "PBE0-D3(BJ)": [-26.6, -20.1, -15.5], "r²SCAN-D4": [-25.1, -18.9, -14.5], "ωB97M(2)": [-28.1, -21.3, -16.5], "CCSD(T)": [-27.1, -20.5, -15.9]}}}}, "simulated_growth": {"about": "Simulated every 25 °C. Growth is the metal's atoms a nm² in the last cycle, and counts from 0.15. It's unlimited, as in chemical vapour deposition, if it's over 30 or if a dose of the precursor by itself still deposits over a quarter as much after 200 to 1,900 s of it, on the shared steps, which lack any traps or routes that this cycle's add. That deposit may then still be changing, by tenfold or more. What one reactant deposits otherwise is named at about that share, and etching is a net loss of the metal. Such rates assume an endless supply of gas. Self-limited growth needn't be saturated, since the cycle may clear the residues that stop a reactant by itself. A window is where growth is self-limited, the metal's share of the deposit is within 9 at.% of the film's, the precursor doesn't go on depositing with its residues, and no foreign solid is named. One is named only if it's favoured at the end of every dose (in unlimited growth, of the precursor's), among the elements and the incomplete set of compounds, nearly all binary, that were calculated. The face also has to hold over one atom a nm² of each of its foreign elements, even if only in whole ligands, so a solid may be favoured within a window too. Of several, the one that gains most for each of its atoms is named, though another may be more stable. Wherever growth passed those tests as self-limited, up to five cycles were also run with the precursor's dose 100 times as long, and likewise with that of any co-reactant with Al or Zn. The precursor's part of a deposit is its metal, and that co-reactant's is all the rest. Unless that part was then under 4.5 atoms a nm², or under 7.5 times the usual growth, whole runs followed with the dose 10 and 100 times as long, and one that swings gives its mean. A rise from one length to the next is steep if each usual dose's length adds over 0.15 atoms a nm², and over a quarter of the usual growth. Growth doesn't count as self-limited where that part passes 45 atoms a nm² (80 for the precursor on a metal, with a co-reactant of Si or B, or with one of Al or Zn where the precursor alone deposits under 0.15) with or after a steep rise, even if it then levels off. Where the hundredfold dose gave under 45, but over 13.5 and over 22.5 times the usual growth, a dose 1,000 times as long was run too, which counts only if its own rise is steep. All those runs start from the clean face, which a longer dose can poison sooner, so a rise can be missed. The amounts are given up to 400 °C, and not for the further runs. All four functionals put every checked deposition from a halide, a carbonyl or RuO4 too far uphill, by about half of its enthalpy's mean size, so a lack of growth, or etching, may be false even where they agree.", "doubt": "The precursor's carbon has no sink in the model's main runs, so any that stays shuts the face, and limits the growth by assumption. A lack of deposition by the precursor alone, or a window's upper end, is therefore no sign that it's stable. In the other limit, if its carbon can also become graphite with no barrier, which may be too easy, the precursor alone first goes on depositing at 375 °C in rev-vdW-DF2. Only bare C atoms and chains become graphite, so any other fragments can jam the face, and delay that by over 100 K.", "rev-vdW-DF2": {"outcomes": {"50 °C": "no growth of Rh", "75 to 650 °C": "no growth of Rh, with solid C favoured"}, "°C": [100, 150, 200, 250, 300, 350, 400], "Rh in a cycle": [0, 0, 0, 0, 0, 0, 0], "Rh from the precursor alone, with no sink for its carbon": [0, 0, 0, 0, 0, 0, 0], "Rh from the precursor alone, if its residues can form solids, and its carbon graphite, with no barrier": [0, 0, 0, 0, 0, 0, 1.6], "C left in broken ligands by its first dose": [8.2, 8.2, 9.7, 18, 18, 18, 17], "at_400_°C_where_the_cycles_give_no_growth": {"left_on_each_nm2": {"CCHCHC*": 4.4}}}, "r²SCAN+rVV10": {"outcomes": {"50 to 75 °C": "no growth of Rh", "100 to 650 °C": "no growth of Rh, with solid C favoured"}, "°C": [100, 150, 200, 250, 300, 350, 400], "Rh in a cycle": [0, 0, 0, 0, 0, 0, 0], "Rh from the precursor alone, with no sink for its carbon": [0, 0, 0, 0, 0, 0, 0], "Rh from the precursor alone, if its residues can form solids, and its carbon graphite, with no barrier": [0, 0, 0, 0, 0, 0, 0.73], "C left in broken ligands by its first dose": [8.3, 8.7, 10, 18, 18, 18, 18], "at_400_°C_where_the_cycles_give_no_growth": {"left_on_each_nm2": {"CCHCHC*": 4.4}, "most_limiting_step": "CH3* + H* → CH4*, in the dose and purge of HCHO. Its barrier on the bare face is 0.79 eV. Made ten times faster both ways, it raises the growth a few cycles later from 0.0013 to 0.0074, the most of 40 tried that pile up no residue. Over the last 20 of 200 more cycles the mean growth is 0.0074 with that haste, and 0.0013 without."}}, "optB88-vdW": {"outcomes": {"50 °C": "no growth of Rh", "75 to 600 °C": "no growth of Rh, with solid C favoured", "625 to 650 °C": "unlimited growth, with solid C favoured"}, "°C": [100, 150, 200, 250, 300, 350, 400], "Rh in a cycle": [0, 0, 0, 0, 0, 0, 0], "Rh from the precursor alone, with no sink for its carbon": [0, 0, 0.023, 0, 0, 0, 0], "Rh from the precursor alone, if its residues can form solids, and its carbon graphite, with no barrier": [0, 0, 0.023, 0, 0, 0.0087, 0.7], "C left in broken ligands by its first dose": [8.4, 8.6, 9.2, 18, 18, 18, 18], "at_400_°C_where_the_cycles_give_no_growth": {"left_on_each_nm2": {"CCHCHC*": 3.1, "CCHCHCHCCHCHC*": 0.95}}}, "RPBE": {"outcomes": {"50 to 650 °C": "no growth of Rh"}, "°C": [100, 150, 200, 250, 300, 350, 400], "Rh in a cycle": [0, 0, 0, 0, 0, 0, 0], "Rh from the precursor alone, with no sink for its carbon": [0, 0, 0, 0, 0, 0, 0], "Rh from the precursor alone, if its residues can form solids, and its carbon graphite, with no barrier": [0, 0, 0, 0, 0, 0, 0], "C left in broken ligands by its first dose": [0, 0, 0, 0, 0, 0, 0], "at_400_°C_where_the_cycles_give_no_growth": {"left_on_each_nm2": {"C*": 0.17}, "most_limiting_step": "Rh(cod)(Cp)* → Rh(cyclo[CCHCHCHCH])(cod)* + H*, in the dose and purge of Rh(cod)Cp. Its barrier on the bare face is 0.65 eV. Made ten times faster both ways, it raises the growth a few cycles later from 6.3e-06 to 5.2e-05, the most of 45 tried that pile up no residue. Over the last 20 of 200 more cycles the mean growth is 4.4e-05 with that haste, and 5.6e-06 without."}}, "rev-vdW-DF2, if every adsorbate crowds every other": {"50 to 75 °C": "no growth of Rh", "100 to 575 °C": "no growth of Rh, with solid C favoured", "600 to 650 °C": "self-limited growth, with solid C favoured"}}, "one_simulated_cycle": {"about": "Cycle 40 of rev-vdW-DF2's simulation at 400 °C, on each nm². Only the largest amounts are given.", "doses": [{"dose": "Rh(cod)Cp", "gases_given_off_less_taken_up": {}, "left_after_its_purge": {"CCHCHC*": 4.4}}, {"dose": "HCHO", "gases_given_off_less_taken_up": {"HCHO(g)": -93000, "H2(g)": 93000, "CO(g)": 93000, "CO2(g)": 0.023, "C2H2(g)": 0.011}, "left_after_its_purge": {"CCHCHC*": 4.4}}]}, "simulated_window_up_to_400_°C": {"rev-vdW-DF2": "none", "r²SCAN+rVV10": "none", "optB88-vdW": "none", "RPBE": "none", "agreement": "No functional has one.", "rev-vdW-DF2, if every adsorbate crowds every other": "none"}}